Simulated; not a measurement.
{"fragment": "C6H6", "formula": "C6H6", "abbreviations": {"C6H6": "benzene, C6H6"}, "face": "γ-TiAl(110)", "about": "Part of a network of reactions for the thermal atomic layer deposition of TiAl on itself. The slab was cut from the crystal at rev-vdW-DF2's lattice (a = 2.808, c = 4.064 Å), and is 8.4 Å thick, with its lowest 57% of atoms held and Al outermost. Its indices are those of the usual four-atom cell, whose a is √2 times that one. In rev-vdW-DF2 it had the lowest surface energy, by only 1 to 3%, of 8 endings of 5 low-index faces that aren't polar, each in its smallest cell, at chemical potentials midway between those of the film's equilibria with its two neighbouring solids. In rev-vdW-DF2's tests of this slab with Cl, CO and an adatom, a finer k-mesh than the energies' moved an energy of adsorption by up to 0.02 eV (1.3%), a wider cell (where the site was the same) by 0.02 eV (1.4%), and more held layers by 0.09 eV (6.0%), where the percentages are of those energies' mean size. The film is taken to be this form of the crystal, though it may grow in another, or be amorphous. The clean slab has no moment in rev-vdW-DF2, but r²SCAN+rVV10 has a magnetic state that is 5 meV an atom lower, which isn't used.", "method": "Plane-wave PAW DFT. rev-vdW-DF2 made the structures and vibrations, from starts that learned potentials proposed, and r²SCAN+rVV10, optB88-vdW and RPBE are single points on those structures. optB88-vdW is close kin to rev-vdW-DF2, so their agreement shows little, and RPBE has no dispersion, so it binds large fragments too weakly. A star marks what is adsorbed. Each fragment is alone in its cell on a clean face, where a film that grows is crowded and rough. Energies are electronic, with no zero-point energy unless they say so. The slab is Al48Ti36, with its lowest 48 atoms held, in a cell of 1.37 nm² by 25 Å, with a dipole correction. Its k-mesh is 2×2 shifted for structures and 3×3 for energies, which are extrapolated from a Gaussian smearing of 0.2 eV. Each energy had a search for lower electronic states. rev-vdW-DF2's also tested for a magnet, and the other methods have spin only where it found one. Free molecules and solids were relaxed in rev-vdW-DF2 too, in cells and meshes of their own, and each method has one cutoff for them and the slab. Atoms count as bonded within 1.22 times the sum of their covalent radii plus 0.1 Å, and hollows of different stacking aren't told apart. Wavenumbers are with the slab held still, so by the reduced mass the stretch of a bond to one of its atoms is too low, by up to about half where that atom is much the lighter.", "search": "The learned potential PET-MAD relaxed 112 starts, which were made by docking it at random sites. It then tried 96 changes to the lowest. Another learned potential relaxed 144 more starts. DFT relaxed 5 of the proposed structures.", "known_errors": ["Against 9 binding energies of H, O and small molecules on Ru, Rh and Ir, derived from measurements, the mean absolute error was 0.33 eV (29% of the mean size) in rev-vdW-DF2, 0.49 (43%) in r²SCAN+rVV10, 0.33 (29%) in optB88-vdW and 0.29 (25%) in RPBE. In rev-vdW-DF2, all of them were too strong. RPBE's error is mostly that of NH₃ and two alkanes, which it binds too weakly or not at all. In rev-vdW-DF2, 7 differences between them of over 0.2 eV (0.61 on average) were 25% off, and 100% had the right sign. So rev-vdW-DF2 missed our pass mark (0.2 eV and 25%, with differences under 50% off and 85% right in sign). Trends between faces are barely tested. No measured case had a halogen, a precursor or a large ligand, or was on Mo or a compound.", "A random 75 early fragments were searched again, about three times as hard and from another seed. In rev-vdW-DF2 that found a state over 0.1 eV lower (3% of a mean formation energy) in 6 of them, by at most 0.8 eV. The larger ones among them had had about 50 to 65 starts on PET-MAD, where later ones have 112."], "first_starts_that_became_something_else_on_PET-MAD": {"cyclo[CCHCHCHCHCH]* + H*": 8, "[C]1[CH][CH]2[CH][CH]2[CH]1* + H*": 1}, "adsorption_energy_eV": {"reaction": "C6H6(g) → C6H6*", "rev-vdW-DF2": -0.48, "r²SCAN+rVV10": -0.5, "optB88-vdW": -0.56, "RPBE": 0.19, "range": "0.75 eV, 173% of their mean size (0.08 eV without RPBE)", "signs": "differ, but only by RPBE's"}, "formation_energy_eV": {"reaction": "6 CH4(g) → C6H6* + 9 H2(g)", "rev-vdW-DF2": 5.88, "r²SCAN+rVV10": 6.77, "optB88-vdW": 5.72, "RPBE": 7.19, "range": "1.47 eV, 23% of their mean size (1.05 eV without RPBE)", "signs": "agree"}, "desorption": {"about": "Whole, by detailed balance with an ideal gas, assuming that every collision sticks with no barrier, on 15 sites a nm². It may react sooner. The adsorbate's atoms vibrate harmonically on a rigid slab, with imaginary modes and those under 50 cm⁻¹ raised to that, which understates the entropy of what is loosely bound.", "°C": [200, 300, 400], "rev-vdW-DF2_zero_point_change_on_adsorbing_eV": 0.02, "free_energy_of_adsorption_at_10_Pa_eV": {"rev-vdW-DF2": [0.61, 0.83, 1.04], "r²SCAN+rVV10": [0.6, 0.81, 1.02], "optB88-vdW": [0.53, 0.75, 0.96]}, "log10_rate_constant_per_s": {"rev-vdW-DF2": [10.5, 11.2, 11.6], "r²SCAN+rVV10": [10.3, 11.0, 11.5], "optB88-vdW": [9.6, 10.5, 11.1], "range": [0.9, 0.7, 0.5]}, "unbound_at_this_structure_or_too_weakly_bound_for_a_rate_in": ["RPBE"]}, "in_rev-vdW-DF2": {"bonded": "no bond to the slab", "bonds_to_the_slab_Å": "none, and the nearest contact is 3.20 Å", "own_bonds_Å": {"C1–C3": 1.4, "C3–C5": 1.4, "C5–C7": 1.4, "C7–C9": 1.4, "C1–C11": 1.4, "C9–C11": 1.4}, "bader_charge_e": -0.04, "bader_charges_e": {"C1": -0.04, "C3": -0.05, "C5": -0.02, "C7": -0.04, "C9": -0.05, "C11": -0.01}, "work_function_eV": {"clean": 4.29, "with_it": 4.03}, "largest_move_of_a_slab_atom_Å": 0.02, "wavenumbers_cm-1": "25 36 38 67 74 87 382 384 600 600 674 691 831 843 950 950 978 987 998 1030 1036 1146 1163 1165 1338 1340 1464 1467 1576 1580 3068 3076 3079 3089 3093 3099", "structure_Å": "C1 0.00 0.00 3.18; H2 0.63 -0.89 3.17; C3 -1.40 -0.12 3.17; H4 -1.86 -1.11 3.16; C5 -2.20 1.02 3.17; H6 -3.28 0.93 3.15; C7 -1.61 2.29 3.16; H8 -2.23 3.18 3.15; C9 -0.21 2.41 3.17; H10 0.25 3.40 3.16; C11 0.59 1.27 3.18; H12 1.68 1.36 3.18"}, "run_times": ["a search for a fragment's poses with the learned potential PET-MAD (96 atoms): 751 s on 16 vCPUs (Intel Xeon).", "relaxations with a learned potential, and not DFT (96 atoms): 19 s on one shared H100.", "rev-vdW-DF2 relaxation of a slab, 6 runs (84 to 96 atoms): 24 to 242 s each on 16 vCPUs (AMD EPYC).", "rev-vdW-DF2 single point on a slab, with a search for lower electronic states, 3 runs (84 to 96 atoms): 22 to 413 s each on 16 vCPUs (AMD EPYC).", "r²SCAN+rVV10 single point on a slab, with a search for lower electronic states, 2 runs (84 to 96 atoms): 85 to 150 s each on 16 vCPUs (AMD EPYC).", "optB88-vdW single point on a slab, with a search for lower electronic states, 2 runs (84 to 96 atoms): 35 to 63 s each on 16 vCPUs (AMD EPYC).", "RPBE single point on a slab, with a search for lower electronic states, 2 runs (84 to 96 atoms): 26 to 124 s each on 16 vCPUs (AMD EPYC, Intel Xeon).", "rev-vdW-DF2 force constants of an adsorbate by finite differences in the DFT code, 2 runs (96 atoms): 519 to 843 s each on 16 vCPUs (AMD EPYC, Intel Xeon)."]}